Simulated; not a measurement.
{"formula": "SrAu2ZnSi", "space_group": "I-4m2", "property": "Mössbauer parameters", "of": {"nucleus": "197Au"}, "method": {"name": "r²SCAN", "program": "dft", "known_error": "Those of linear gold(I) were 11 to 38% too small, and those of square-planar gold(III) up to 1.9 mm/s off, most of all where the measured one is near zero."}, "notes": ["Spin–orbit coupling is left out, which can move the gradients at and beside Au. In our tests it moved some heavy elements' by next to nothing, and Bi's in Bi₂Se₃ by over half.", "The line was fitted to shifts from −1.47 to +2.45 mm/s, so one outside that range may be further off."], "values": {"sites": {"Au": {"isomer_shift_mm_per_s": null, "quadrupole_splitting_mm_per_s": 2.12, "Vzz_1e21_V_per_m2": 18.2, "asymmetry": 0.78, "Vzz_axis": "at right angles to c"}}}, "structure": {"cell": {"a": 4.459, "c": 10.491}, "sites": [["Sr", "2a", 0, 0, 0], ["Au", "4e", 0, 0, 0.3651], ["Zn", "2c", 0, 0.5, 0.25], ["Si", "2d", 0, 0.5, 0.75]], "relaxed_in": "r²SCAN", "starting_structure": "a calculated one from the Open Quantum Materials Database"}, "ground_state": {"method": "r²SCAN", "program": "dft", "energy_above_hull_meV_per_atom": 41, "magnetic_order": "none"}, "notes_on_the_results": {"notes": ["The parameters are for atoms at rest. Velocities are for the γ ray of 77.3 keV. The splitting has the sign of eQVzz, for the ground level's tabulated quadrupole moment Q of +547 mb (Stone, IAEA, INDC(NDS)-0833, 2021).", "At Au the isomer shift comes out as +4.70 mm/s.", "By Löwdin's projections in the DFT code, Au's d orbitals hold 9.63 electrons, and dxy + dx²−y² − (dxz + dyz)/2 − dz² is −0.02, with z along the axis of Vzz. These counts move charge from anions to cations, so they compare only between sites with like neighbours, and to about 0.03 electron. A positive imbalance makes Vzz more positive, but uneven p orbitals, which aren't counted, often outweigh it.", "The isomer shift is against a source in Pt, from the density at the nucleus by a straight line that is fitted to the measured shifts of 12 sites. It misses those by nearly a fifth of their range, so the shift isn't given as a value."]}, "run_times": {"this_property": ["r²SCAN single point with electric field gradients (5 atoms, 3,888 k-points): 74 s on 4 vCPUs (Intel Xeon).", "r²SCAN single point with electric field gradients on a coarser k-mesh as a check (5 atoms, 1,728 k-points): 38 s on 4 vCPUs (Intel Xeon).", "r²SCAN single point (5 atoms, 864 k-points): 22 s on 4 vCPUs (AMD EPYC).", "Together these used 8.9 vCPU-minutes."]}}